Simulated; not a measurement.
{"formula": "LiCl", "space_group": "Fm-3m", "property": "the elastic constants, and the bulk, shear and Young's moduli, in a hybrid", "method": {"name": "small strains in a hybrid, starting from the crystal as relaxed in r²SCANh", "program": "dft", "run_in": "r²SCANh", "as_run": ["The DFT code strained the relaxed crystal in r²SCANh. Its stresses are corrected for a coarse k-mesh by runs of r²SCAN."], "in_general": "The crystal is strained slightly along each independent direction, in the hybrid that relaxed it and its own magnetic order. Each cell's atoms are relaxed on a coarse k-mesh, and r²SCAN's change of stress on a fine one corrects for that, except in a magnetic or correlated insulator, or where a strain nearly closes r²SCAN's gap. The moduli are Hill's means at 0 K. The DFT code relaxes the crystal and each strained cell's atoms, and gives the stresses. Our own scripts combine them and fit the constants."}, "notes": ["The DFT code strained the relaxed crystal in r²SCANh. Its stresses are corrected for a coarse k-mesh by runs of r²SCAN."], "values": {"bulk_modulus_in_GPa": 35, "shear_modulus_in_GPa": 24, "Young's_modulus_in_GPa": 59}, "structure": {"cell": {"a": 5.108}, "sites": [["Li", "4a", 0, 0, 0], ["Cl", "4b", 0.5, 0.5, 0.5]], "relaxed_in": "r²SCANh", "starting_structure": "a measured one from the Crystallography Open Database"}, "notes_on_the_results": {"notes": ["Elastic constants in GPa (atoms relaxed under strains of about 1%): C₁₁ = 60.9, C₁₂ = 22.0, C₄₄ = 27.7.", "A polycrystal, by Hill's mean: bulk modulus 35.0 GPa, shear modulus 24.0 GPa, Young's modulus 58.7 GPa, Poisson's ratio 0.22.", "Held at the hybrid's lattice and not its own, and with its atoms relaxed, r²SCAN gives a bulk modulus of 35.3 GPa and a shear modulus of 24.1 GPa."]}, "run_times": {"this_calculation": ["r²SCAN relaxation in a fixed cell for the elastic constants, 3 runs (2 atoms, 8×8×8 k-mesh, 1 step): 3 to 4 s each on 4 vCPUs (AMD EPYC), summing to 10 s.", "r²SCANh relaxation in a fixed cell for the elastic constants, 2 runs (2 atoms, 5×5×5 k-mesh, 1 step): 8 s each on 16 vCPUs (AMD EPYC).", "r²SCAN single point for the elastic constants, 4 runs (2 atoms): from 1 s (5×5×5 k-mesh) to 1 s (8×8×8 k-mesh) on 4 vCPUs (AMD EPYC), summing to 4 s.", "Together these used 5.2 vCPU-minutes."]}}